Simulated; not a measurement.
{"formula": "VB2", "space_group": "P6/mmm", "property": "a calculation that gave no result", "of": {"calculation": "a search for hops in a learned potential", "settings": {"ion": "B", "by": "interstitial"}}, "method": {"name": "a search for hops in a learned potential, for the crystal as relaxed in r²SCAN", "program": "UPET 0.3.1, and the DFT code"}, "structure": {"cell": {"a": 2.986, "c": 3.013}, "sites": [["V", "1a", 0, 0, 0], ["B", "2d", "1/3", "2/3", 0.5]], "relaxed_in": "r²SCAN", "starting_structure": "a measured one from the Crystallography Open Database"}, "ground_state": {"method": "r²SCAN", "program": "dft", "energy_above_hull_meV_per_atom": 0, "magnetic_order": "none"}, "notes_on_the_results": {"notes": ["No barrier is given for interstitial B in all three directions, since the search in the learned potential failed to reach the saddle of a hop that may decide the barrier, and a second search, in PET-OMat, gave no sound path either. So DFT had no sound path to calculate. The search ran in the learned potential PET-MAD, in a supercell of 81 atoms that repeats every 9.0 Å, with the crystal's lattice held. The interstitial and its saddles were then relaxed again in a cell of 243 atoms (12.7 Å), whose energies are given. The interstitial is at (0.12, 0.56, 0.00), with 4 B at 1.69 to 1.83 Å and 2 V at 1.88 Å. Energies are counted from the interstitial's lowest form. The lowest hops are one of 0.96 Å along a, with its saddle at 0.25 eV; one in which 2 atoms move together, by 1.61 and 1.60 Å, at 0.46 eV; another in which 2 atoms move together, by 1.61 and 1.60 Å, at 0.46 eV. Of 7 candidate hops, 5 were followed to a saddle, and 2 of those proved to be several hops in a row. As the potential relaxes them, without DFT, the hops that it followed to a saddle cross the crystal in all three directions at 0.46 eV, which is at best an upper limit. That figure doesn't count as a value. As the potential relaxes it, a form of the interstitial has equivalent places 0.6 Å apart, which the search counts as one. No saddle was sought for the step between them, so if the path needs that step, the barrier may be higher. Halfway along, and roughly relaxed by the potential in the smaller cell, one hop whose saddle wasn't reached lies at 0.32 eV. The search broke down there, so that is no result. Its band had its highest image at 0.48 eV when given up, which is no result either. The search was then repeated with PET-OMat as the potential. As the potential relaxes them, without DFT, the hops that it followed to a saddle cross the crystal in all three directions at 0.41 eV, which is at best an upper limit. That figure doesn't count as a value. As the potential relaxes it, a form of the interstitial has equivalent places 0.7 Å apart, which the search counts as one. No saddle was sought for the step between them, so if the path needs that step, the barrier may be higher. Halfway along, and roughly relaxed by the potential in the smaller cell, one hop whose saddle wasn't reached lies at 0.17 eV (though its saddle is probably over 0.29). The search broke down there, so that is no result. Its band had its highest image at 0.49 eV when given up, which is no result either. Every barrier, place, length and energy here, but the perfect crystal's, comes from structures that the learned potential relaxed and DFT didn't. Fixed settings of the search for hops, unless a run says otherwise: BFGS relaxes the defect's forms to 0.015 eV/Å or for 150 steps, whichever comes first. A band starts with 5 to 9 images between its ends, and has springs of 1 eV/Å² and the improved tangent. FIRE moves it to 0.3 eV/Å or for 25 steps, and then, with its top image climbing and looser limits for the others, to 0.04 eV/Å or for 80 steps. A band that passes a resting place is split there. A top image that hasn't settled is then moved on its own, by BFGS. A hop is given up if its ends relax to other places, if over 0.12 eV/Å is left on its top image, or if an atom jumps over 2.2 Å between images. In a larger cell BFGS relaxes each form and saddle to 0.01 eV/Å or for 110 steps, with a saddle kept from moving along its band. Any band still running 120 minutes into the search is stopped, and so is any relaxation at 180 minutes. In the supercell the potential has 0.28 eV for the saddle that limits its own easiest path, and on the same structures, with no atom moved, a second potential, PET-OMat, has 0.15 eV."]}, "run_times": {"this_calculation": ["The learned potential PET-MAD, relaxations and nudged elastic bands for an interstitial's hops (82 atoms, at least 5 paths, minima and saddles relaxed again with 244 atoms): 29 min on 16 vCPUs (AMD EPYC).", "The learned potential PET-OMat, relaxations and nudged elastic bands for an interstitial's hops (82 atoms, at least 5 paths, minima and saddles relaxed again with 244 atoms): 14 min on 16 vCPUs (AMD EPYC).", "Together these used 11 vCPU-hours."]}}